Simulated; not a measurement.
{"series": "Loss of OH from In(OH)2Z as a radical, in the gas", "what_changes": "the ligand Z, which stays", "about": "These values are gathered from the members' own records, and the series may have further members that aren't given here. A pair of members is compared in the methods that have both. The methods disagree on it if two put it in opposite orders, each by more than any stated margin, and it's otherwise too close to tell if one is within that margin. Signs are counted likewise. A percentage is null where the mean size is within the margin. Agreement between methods doesn't show that they're right.", "quantities": [{"quantity": "the reaction's enthalpy at 298 K, in kJ/mol", "methods_and_checks": ["Single points, in Gaussian bases, on PBE0-D3(BJ) structures, with shared vibrational and spin–orbit terms. CCSD(T) is in a triple-zeta basis, with MP2's correction to quadruple zeta. A member may never have been made. The check that follows covers only the members that are marked as within it. On 36 measured main-group bond enthalpies (nearly all to H, halogens or alkyls, and none of them to Ga or In), ωB97M-V is off by a mean of 10 kJ/mol (3.1%), and passes the marks that were set beforehand."], "members": [{"member": "InMe(OH)2 (Z = Me)", "ωB97M-V": 367.7, "PBE0-D3(BJ)": 351.4, "r²SCAN-D4": 350.0, "ωB97M(2)": 372.0, "CCSD(T)": 368.6}, {"member": "InF(OH)2 (Z = F)", "ωB97M-V": 341.6, "PBE0-D3(BJ)": 325.9, "r²SCAN-D4": 324.6, "ωB97M(2)": 346.2, "CCSD(T)": 345.0}, {"member": "InCl(OH)2 (Z = Cl)", "ωB97M-V": 344.5, "PBE0-D3(BJ)": 328.8, "r²SCAN-D4": 328.4, "ωB97M(2)": 349.9, "CCSD(T)": 346.8}, {"member": "In(NMe2)(OH)2 (Z = NMe2, dimethylamido)", "note": "The DFT code warned of In(NMe2)(OH) in CCSD(T) (large singles), so that method's value is less sure.", "ωB97M-V": 355.0, "PBE0-D3(BJ)": 330.7, "r²SCAN-D4": 320.9, "ωB97M(2)": 359.5, "CCSD(T)": 354.2}, {"member": "In(OH)3 (Z = OH, hydroxo)", "ωB97M-V": 345.8, "PBE0-D3(BJ)": 329.1, "r²SCAN-D4": 326.3, "ωB97M(2)": 350.6, "CCSD(T)": 349.4}], "agreement": {"margin": 4.0, "all methods": {"on_each_member's_sign": {"agree": 5, "disagree": 0}, "on_each_pair's_order": {"agree": 4, "disagree": 2, "too_close_to_tell": 4}}, "PBE0-D3(BJ) against ωB97M-V": {"on_each_member's_sign": {"agree": 5, "disagree": 0}, "on_each_pair's_order": {"agree": 5, "disagree": 0, "too_close_to_tell": 5}, "mean_difference": -17.7, "mean_absolute_difference_as_percent_of_the_mean_size": 5.1, "mean_absolute_difference_in_changes_between_members_as_percent_of_their_mean_size": 29.0}, "r²SCAN-D4 against ωB97M-V": {"on_each_member's_sign": {"agree": 5, "disagree": 0}, "on_each_pair's_order": {"agree": 4, "disagree": 2, "too_close_to_tell": 4}, "mean_difference": -20.9, "mean_absolute_difference_as_percent_of_the_mean_size": 6.0, "mean_absolute_difference_in_changes_between_members_as_percent_of_their_mean_size": 61.4}, "ωB97M(2) against ωB97M-V": {"on_each_member's_sign": {"agree": 5, "disagree": 0}, "on_each_pair's_order": {"agree": 8, "disagree": 0, "too_close_to_tell": 2}, "mean_difference": 4.72, "mean_absolute_difference_as_percent_of_the_mean_size": 1.3, "mean_absolute_difference_in_changes_between_members_as_percent_of_their_mean_size": 4.0}, "CCSD(T) against ωB97M-V": {"on_each_member's_sign": {"agree": 5, "disagree": 0}, "on_each_pair's_order": {"agree": 8, "disagree": 0, "too_close_to_tell": 2}, "mean_difference": 1.88, "mean_absolute_difference_as_percent_of_the_mean_size": 0.6, "mean_absolute_difference_in_changes_between_members_as_percent_of_their_mean_size": 18.0}}}, {"quantity": "the length of the bond that breaks, in Å", "methods_and_checks": ["Relaxed in PBE0-D3(BJ), in the DFT code. On 33 measured gas-phase bond lengths, PBE0-D3(BJ) is off by a mean of 0.009 Å (0.5%), and passes the marks that were set beforehand."], "members": [{"member": "InMe(OH)2 (Z = Me)", "PBE0-D3(BJ)": 1.993}, {"member": "InF(OH)2 (Z = F)", "PBE0-D3(BJ)": 1.958}, {"member": "InCl(OH)2 (Z = Cl)", "PBE0-D3(BJ)": 1.962}, {"member": "In(NMe2)(OH)2 (Z = NMe2, dimethylamido)", "PBE0-D3(BJ)": 1.986}, {"member": "In(OH)3 (Z = OH, hydroxo)", "PBE0-D3(BJ)": 1.974}]}]}